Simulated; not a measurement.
{"formula": "Ti4Ta2Ge5", "space_group": "Ibam", "property": "relaxed structure and formation energy", "method": {"name": "r²SCAN", "program": "dft", "known_error": "On alloys and other crystals with few anions or none in our tests, it missed measured formation enthalpies by 0.05 eV per atom and volumes by 1.5% on average. Its competing phases and elements may have used any of our builds. Put on one zero, their energies agreed within 0.13 meV per atom in nine of ten, but about one magnetic run in fifty ended in another state."}, "notes": ["A learned potential took the relaxation's first steps, and DFT finished it. No distortion of lower symmetry was looked for, except any that an order of spins or orbitals brings, so the crystal may be unstable against one.", "The values with spin–orbit coupling rest on a further run, with no atom moved. All the others leave it out.", "The hull is built from a list of measured and predicted phases of these elements, in the same method. Most of those were relaxed by a learned potential and then loosely by DFT, which in a few left the potential's cell as it was.", "In our tests the cohesive energies of 22 transition metals missed by 0.4 eV per atom on average, and a compound carries its elements' errors in proportion.", "The states at the Fermi level are averaged over about 0.1 eV.", "A label such as Ti1 counts that element's sites, in the structure's order.", "The formation energy is relative to ω-Ti (lower in r²SCAN than its usual form), bcc Ta and diamond Ge.", "Our list of phases has no other structure of this formula, so none was compared."], "structure": {"cell": {"a": 7.945, "b": 16.988, "c": 5.298}, "sites": [["Ti", "8j", 0.1129, 0.143, 0], ["Ti", "8j", 0.2432, 0.4354, 0], ["Ta", "8g", 0, 0.31, 0.25], ["Ge", "4a", 0, 0, 0.25], ["Ge", "8j", 0.0993, 0.5647, 0], ["Ge", "8j", 0.1997, 0.7893, 0]], "relaxed_in": "r²SCAN", "before_relaxation": {"source": "a calculated one from the Alexandria database", "space_group": "Ibam", "cell": {"a": 7.981, "b": 17.106, "c": 5.327}, "sites": [["Ti", "8j", 0.1123, 0.1425, 0], ["Ti", "8j", 0.243, 0.4352, 0], ["Ta", "8g", 0, 0.3098, 0.25], ["Ge", "4a", 0, 0, 0.25], ["Ge", "8j", 0.0998, 0.5648, 0], ["Ge", "8j", 0.1996, 0.7894, 0]]}}, "values": {"formation_energy_eV_per_atom": -0.581, "energy_above_hull_meV_per_atom": 46, "cohesive_energy_eV_per_atom": 5.49, "band_gap_eV": 0.0, "states_at_fermi_level_per_eV_per_atom": 0.52, "unenhanced_sommerfeld_coefficient_mJ_per_K2_per_mol_of_atoms": 1.23, "density_g_per_cm3": 8.51, "volume_Å3_per_atom": 16.25, "magnetic_order": "none", "formation_energy_with_spin_orbit_eV_per_atom": -0.582, "band_gap_with_spin_orbit_eV": 0.0, "states_at_fermi_level_with_spin_orbit_per_eV_per_atom": 0.53, "dimensions_of_bonding": 3, "is_polar": false, "nearest_neighbours_Å": {"Ti–Ge": 2.48, "Ta–Ge": 2.63, "Ge–Ge": 2.65}, "neighbours": {"Ti1": "7 Ge at 2.65 to 2.97 Å, 5 Ti (2 at 3.18, 2 at 3.20 and 1 at 3.23 Å) and 4 Ta (2 at 3.26 and 2 at 3.44 Å)", "Ti2": "7 Ge at 2.48 to 2.89 Å, 2 Ta at 3.17 Å and 3 Ti (2 at 3.18 and 1 at 3.23 Å)", "Ta": "6 Ge (2 at 2.63, 2 at 2.67 and 2 at 2.75 Å), 2 Ta at 2.65 Å and 6 Ti (2 at 3.17, 2 at 3.26 and 2 at 3.44 Å)", "Ge1": "2 Ge at 2.65 Å and 8 Ti (4 at 2.67 and 4 at 2.91 Å)", "Ge2": "5 Ti at 2.48 to 2.89 Å, 2 Ta at 2.63 Å and 1 Ge at 2.71 Å", "Ge3": "5 Ti at 2.52 to 2.97 Å and 4 Ta (2 at 2.67 and 2 at 2.75 Å)"}, "lowest_mixture_of_other_formulas": [{"formula": "Ti4TaGe4", "space_group": "P4_12_12", "share_of_atoms": 0.818, "formation_energy_eV_per_atom": -0.692, "structure_is_by_analogy": true}, {"formula": "Ta5Ge3", "space_group": "I4/mcm", "share_of_atoms": 0.145, "formation_energy_eV_per_atom": -0.418, "structure_is_from": "our own calculations"}, {"formula": "Ge", "share_of_atoms": 0.036}], "energy_above_that_mixture_meV_per_atom": 46}, "notes_on_the_results": {"notes": ["The relaxed crystal is itself among the listed phases, one from Alexandria.", "No lower state came from starting with parallel or opposed spins."]}, "run_times": {"relaxation_and_ground_state": ["The learned potential PET-MAD, first guess at the structure, which DFT may not use (22 atoms): 13 s on 4 vCPUs (AMD EPYC).", "r²SCAN single point, 2 runs (22 atoms): 31 s (24 k-points, spin-polarised) and 35 s (120 k-points, light settings) on 4 vCPUs (Intel Xeon).", "r²SCAN single point, 11 runs: from 11 s (22 atoms, 120 k-points, spin-polarised, light settings) to 54 s (44 atoms, 60 k-points, spin-polarised, light settings) on 16 vCPUs, summing to 4.3 min.", "r²SCAN relaxation (22 atoms, 135 k-points, 6 steps): 23 s on 16 vCPUs (AMD EPYC).", "r²SCAN single point with band energies (22 atoms, 135 k-points, bands at 136 k-points): 49 s on 16 vCPUs (Intel Xeon).", "r²SCAN single point with density of states (22 atoms, 48 k-points, 384-point k-mesh for the density of states): 16 s on 16 vCPUs (AMD EPYC).", "r²SCAN+SOC single point with density of states (22 atoms, 48 k-points, 384-point k-mesh for the density of states): 93 s on 16 vCPUs (Intel Xeon).", "Together these used 2.0 vCPU-hours."]}}